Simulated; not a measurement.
{"formula": "Rb3AgPu2Se6", "space_group": "C2/m", "property": "Bader charges", "method": {"name": "r²SCAN+rVV10, with Bader's analysis of the density", "program": "our DFT code", "known_error": "In our tests on over 100 crystals, our DFT code's and VASP's mean charges of an element differed by 0.01 e in the median, and by about 0.3 e at most, in perchlorates, where our DFT code's match a calculation with all the electrons."}, "notes": ["A Bader charge is not an oxidation state: in a salt it's usually smaller, and in an alloy it also counts how the atoms share the space.", "Our own script averages the atoms' charges, and gives any maximum of the density on a bond between two like atoms of a non-metal or metalloid to those atoms.", "The values leave out spin–orbit coupling.", "The remaining notes are on the crystal's structure and ground state.", "A partly filled 5f shell has several states in r²SCAN, and a calculation can end in one that is up to 0.1 eV per atom above the lowest, with another gap and another ranking of the magnetic orders.", "r²SCAN puts the filled 5f levels of plutonium too high and the empty ones too low, so the real gap may be much wider than r²SCAN's.", "r²SCAN+rVV10 can choose the wrong magnetic order, or give one to a crystal that really has none."], "caution": "The crystal's structure or ground state is in some doubt; see the notes after the results.", "structure": {"cell": {"a": 7.342, "b": 12.524, "c": 8.182, "beta": 106.48}, "sites": [["Rb", "2a", 0, 0, 0], ["Rb", "4g", 0, 0.3429, 0], ["Ag", "2d", 0, 0.5, 0.5], ["Pu", "4h", 0, 0.1681, 0.5], ["Se", "4i", 0.2198, 0, 0.6907], ["Se", "8j", 0.2408, 0.3257, 0.6998]], "relaxed_in": "r²SCAN+rVV10", "starting_structure": "a calculated one from the Alexandria database"}, "values": {"mean_charges_e": {"Rb": 0.78, "Ag": 0.44, "Pu": 1.85, "Se": -1.08}, "mean_basin_volumes_Å3": {"Rb": 28.1, "Ag": 21.5, "Pu": 20.2, "Se": 35.8}}, "ground_state": {"method": "r²SCAN+rVV10", "program": "our DFT code", "energy_above_hull_meV_per_atom": 59, "magnetic_order": "antiferromagnetic"}, "notes_on_the_results": {"notes": ["The remaining notes are on the crystal's structure and ground state.", "The ground state's moments on plutonium are the spins alone, without the orbital moments that spin–orbit coupling brings. The real moments on plutonium, and their order, may be quite different, or they may vanish.", "The ground state's band edges weren't searched for again with spin–orbit coupling, so its gap with that may be too wide."]}, "run_times": {"this_property": ["Our DFT code, r²SCAN+rVV10 single point with Bader charges (24 atoms, 75 k-points, spin-polarised): 3.6 min on 16 vCPUs (Intel Xeon)."]}}